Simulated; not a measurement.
{"formula": "AlPoAt", "space_group": "P2_1/c", "property": "electric field gradients and quadrupole couplings", "method": {"name": "r²SCAN+rVV10", "program": "dft", "known_error": "In our tests on 74 crystals, 83 quadrupole couplings of various elements lay typically 10% from the measured ones, and within 25% four times in five, though small ones can be far off."}, "notes": ["The gradients are for atoms at rest. Vzz is the tensor's principal value of largest size. A coupling is the size of eQVzz/h, for the isotope's tabulated quadrupole moment Q (Stone, IAEA, INDC(NDS)-0833, 2021).", "Spin–orbit coupling is left out, which can move the gradients at and beside Po and At. In our tests it moved some heavy elements' by next to nothing, and Bi's in Bi₂Se₃ by over half.", "We haven't compared a gradient at Po and At with measurement, so the known error doesn't cover it.", "The remaining notes are on the crystal's structure and ground state.", "Nearly all the compounds of At and Po from which the hull is built are copies of like elements' compounds, so a missing competing phase is likelier than usual.", "Spin–orbit coupling, left out unless a result names it, is strong in At. In our r²SCAN tests it raised four astatides' formation energies by 0.2 eV per At atom, lowered KAtF₄'s by as much, and narrowed the astatides' gaps by up to 0.9 eV.", "The ground state's two gaps alone don't show whether spin–orbit coupling has inverted the bands.", "Without spin–orbit coupling, the gap in r²SCAN+rVV10 of a compound of Pb, Bi or Po can be far wider than the real one, as it is in PbTe and Bi₂Te₃.", "With spin–orbit coupling a gap in r²SCAN+rVV10 is usually too narrow, unless the bands are inverted, so it needn't be nearer the real one than the gap without."], "caution": "Some of these results are doubtful; see the notes after them.", "values": {"sites": {"Al": {"Vzz_1e21_V_per_m2": -0.58, "asymmetry": 0.81, "Vzz_axis": "at 26° to its shortest bond (to At)", "isotope": "27Al", "quadrupole_coupling_size_MHz": 2.05, "highest_NQR_line_MHz": 0.558}, "Po": {"Vzz_1e21_V_per_m2": -25.5, "asymmetry": 0.66}, "At": {"Vzz_1e21_V_per_m2": 108, "asymmetry": 0.09}}}, "structure": {"cell": {"a": 8.426, "b": 7.515, "c": 8.195, "beta": 116.89}, "sites": [["Al", "4e", 0.0537, 0.1932, 0.4121], ["Po", "4e", 0.1643, 0.654, 0.9191], ["At", "4e", 0.3519, 0.1356, 0.1104]], "relaxed_in": "r²SCAN+rVV10", "starting_structure": "a guess, made by putting other elements into another crystal's structure, with its cell estimated from like compounds, by learned potentials and a fit to DFT's volumes"}, "ground_state": {"method": "r²SCAN+rVV10", "program": "dft", "energy_above_hull_meV_per_atom": 0, "magnetic_order": "none"}, "notes_on_the_results": {"notes": ["By Löwdin's projections, Al's p orbital along the axis of Vzz holds 0.60 electrons, and the two across it 0.60 each on average. These counts move charge from anions to cations, so they compare only between sites with like neighbours, and to about 0.03 electron. In our tests an imbalance of under 0.2 electron followed the gradient poorly.", "Where the asymmetry is near 1, Vzz's sign and axis say little."]}, "run_times": {"this_property": ["r²SCAN+rVV10 single point with electric field gradients (12 atoms, 90 k-points): 15 s on 16 vCPUs (Intel Xeon).", "r²SCAN+rVV10 single point (12 atoms, 90 k-points): 12 s on 16 vCPUs (AMD EPYC).", "Together these used 7.2 vCPU-minutes."]}}